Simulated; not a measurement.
{"layers_of": "CoCp", "formula": "CoC5H5", "series": "Only the coverage changes.", "abbreviations": {"Cp": "cyclopentadienyl, C5H5"}, "face": "Co(0001)", "about": "Part of a network of reactions for the thermal atomic layer deposition of Co on itself. The slab was cut from the crystal at rev-vdW-DF2's lattice (a = 2.478, c = 4.003 Å), and is 6.0 Å thick, with its lowest 50% of atoms held. It's a magnet in rev-vdW-DF2, with up to 1.7 μB on an atom, and the learned potentials that proposed its structures take no spin. In rev-vdW-DF2's tests of this slab with Cl, CO and an adatom, a finer k-mesh than the energies' moved an energy of adsorption by up to 0.02 eV (1.2%), a wider cell (where the site was the same) by 0.01 eV (0.7%), and more held layers by 0.02 eV (0.9%), where the percentages are of those energies' mean size. r²SCAN+rVV10 makes the clean slab a stronger magnet than rev-vdW-DF2 does (1.80 μB an atom against 1.67), and can stand apart on it: counted from CH₄ and H₂, it puts a C atom 0.67 eV higher, against at most 0.13 on the pure metals without spin.", "method": "Plane-wave PAW DFT in our DFT code. rev-vdW-DF2 made the structures and vibrations, from starts that learned potentials proposed, and r²SCAN+rVV10, optB88-vdW and RPBE are single points on those structures. optB88-vdW is close kin to rev-vdW-DF2, so their agreement shows little. RPBE has no dispersion, so it binds large fragments too weakly, to the slab and to each other. A star marks what is adsorbed. Energies are electronic, with no zero-point energy unless they say so. PET-MAD ran with D3 dispersion. The slab is Co100, with its lowest 50 atoms held, in a cell of 1.33 nm² by 25 Å, with a dipole correction. Its k-mesh is 2×2 shifted for structures and 2×2 shifted for energies, which are extrapolated from a Gaussian smearing of 0.2 eV. Each energy had a search for lower electronic states. rev-vdW-DF2's also tested for a magnet, and the other methods have spin only where it found one. Each layer is the lowest that was found with every copy whole and touching the slab, and with no atom of the slab over about 1.8 Å from its site. It has to repeat with the cell, so an order that doesn't fit is missed. Copies may not come within bonding distance, of about 1.25 single bonds, except by metal, Si or B atoms, or as bare P. Nothing here tests a layer against breaking up, or against a compound of the film. The cell holds only a few copies, and some counts can't pack evenly in it. So where the binding jumps, and by how much, depends on the cell as well as on the ligand. ", "known_errors": ["Against 9 binding energies of H, O and small molecules on Ru, Rh and Ir, derived from measurements, the mean absolute error was 0.33 eV (29% of the mean size) in rev-vdW-DF2, 0.49 (43%) in r²SCAN+rVV10, 0.33 (29%) in optB88-vdW and 0.29 (25%) in RPBE. In rev-vdW-DF2, all of them were too strong. RPBE's error is mostly that of NH₃ and two alkanes, which it binds too weakly or not at all. In rev-vdW-DF2, 7 differences between them of over 0.2 eV (0.61 on average) were 25% off, and 100% had the right sign. So rev-vdW-DF2 missed our pass mark (0.2 eV and 25%, with differences under 50% off and 85% right in sign). Trends between faces are barely tested. No measured case had a halogen, a precursor or a large ligand, or was on Mo or a compound.", "Against the 7 densest layers seen in vacuum on Ru and Rh, the mean absolute error was 0.10 of a layer (17% of the mean size) in rev-vdW-DF2, 0.14 (23%) in r²SCAN+rVV10, 0.10 (17%) in optB88-vdW and 0.08 (14%) in RPBE. Ours end where one more molecule binds by under 30 kT, partly at assumed temperatures, and Cl's and Br's were 56% and 31% too dense in rev-vdW-DF2, though slow sticking may limit the measured ones. Against 2 measured falls of binding with coverage on Ru, the mean absolute error was 0.18 eV (41% of the mean size) in rev-vdW-DF2, 0.15 (34%) in r²SCAN+rVV10, 0.18 (40%) in optB88-vdW and 0.07 (16%) in RPBE. So rev-vdW-DF2 met our pass mark (20% in the layers, and 0.2 eV and 50% in the falls). No measured case was of a large ligand, or on Mo or a compound.", "For 42 random fragments and faces, a search twice as long from another seed differed by 0.010 eV a copy on average over 216 counts (4% of their mean change with coverage), and 0.24 at worst, where no atom of the slab had moved by over 0.8 Å. Where one had, it was 0.037 eV a copy on average over 69 counts (11% of their mean change with coverage), and 0.23 at worst.", "In 54 random cases with no spin in the narrower cells, VASP's r²SCAN+rVV10 gave the changes in a copy's mean energy with coverage within 0.011 eV of this program's on average (2.4% of their mean size), and 0.05 eV at worst."], "search": "At each count the learned potential PET-MAD began 80 to 96 relaxations, of ordered and random arrangements and of changes to the lowest. Another learned potential also ranked the lowest, with short anneals. DFT relaxed up to 5 of each count, and a lower one may exist.", "reaction": "Co(solid) + 5 CH4(g) → Co(Cp)* + 7.5 H2(g)", "how_to_read": "A further copy's energy is the mean for those added since the row before. Structures have z from the clean slab's highest atom, and leave out H. Distances between copies leave out H.", "clean_face_in_rev-vdW-DF2": {"sides_Å": [[12.39, 0.0], [-6.2, 10.73]], "repeats_of_its_smallest_cell": 25, "work_function_eV": 5.22, "highest_atoms_Å": "Co 0.00 1.43 -1.94; Co -1.24 3.58 -1.94; Co -2.48 5.72 -1.94; Co -3.72 7.87 -1.94; Co -4.96 10.02 -1.94; Co 2.48 1.43 -1.94; Co 1.24 3.58 -1.94; Co 0.00 5.72 -1.94; Co -1.24 7.87 -1.94; Co -2.48 10.02 -1.94; Co 4.95 1.43 -1.94; Co 3.72 3.58 -1.94; Co 2.48 5.72 -1.94; Co 1.24 7.87 -1.94; Co 0.00 10.02 -1.94; Co 7.43 1.43 -1.94; Co 6.19 3.58 -1.94; Co 4.95 5.72 -1.94; Co 3.72 7.87 -1.94; Co 2.48 10.02 -1.94; Co 9.91 1.43 -1.94; Co 8.67 3.58 -1.94; Co 7.43 5.72 -1.94; Co 6.19 7.87 -1.94; Co 4.95 10.02 -1.94; Co 1.24 0.72 0.00; Co 0.00 2.86 0.00; Co -1.24 5.01 0.00; Co -2.48 7.16 0.00; Co -3.72 9.30 0.00; Co 3.71 0.72 0.00; Co 2.48 2.86 0.00; Co 1.24 5.01 0.00; Co 0.00 7.16 0.00; Co -1.24 9.30 0.00; Co 6.19 0.72 0.00; Co 4.95 2.86 0.00; Co 3.71 5.01 0.00; Co 2.48 7.16 0.00; Co 1.24 9.30 0.00; Co 8.67 0.72 0.00; Co 7.43 2.86 0.00; Co 6.19 5.01 0.00; Co 4.95 7.16 0.00; Co 3.71 9.30 0.00; Co 11.15 0.72 0.00; Co 9.91 2.86 0.00; Co 8.67 5.01 0.00; Co 7.43 7.16 0.00; Co 6.19 9.30 0.00"}, "layers": [{"copies": 1, "per_nm²": 0.8, "each_further_copy_eV": {"rev-vdW-DF2": 5.2, "r²SCAN+rVV10": 5.83, "optB88-vdW": 5.13, "RPBE": 6.55, "range": "1.42 eV, 25% of their mean size (0.70 eV without RPBE)", "signs": "agree"}, "in_rev-vdW-DF2": {"copies_by_their_bonds": {"Co to 3 Co": 1}, "bonds_to_the_slab_Å": {"Co–Co": "2.27"}, "mean_bader_charge_e": 0.12, "work_function_eV": 4.64, "moment_of_the_cell_μB": {"clean": 165.6, "with_it": 165.32}, "largest_move_of_a_slab_atom_Å": 0.08, "structure_Å": "Co -2.49 5.72 1.71; C -3.66 5.34 3.41; C -3.21 6.70 3.42; C -1.78 6.70 3.43; C -1.34 5.34 3.42; C -2.50 4.50 3.42"}}, {"copies": 2, "per_nm²": 1.5, "each_further_copy_eV": {"rev-vdW-DF2": 5.28, "r²SCAN+rVV10": 5.61, "optB88-vdW": 5.18, "RPBE": 6.58, "range": "1.40 eV, 25% of their mean size (0.43 eV without RPBE)", "signs": "agree"}, "mean_of_all_copies_eV": {"rev-vdW-DF2": 5.24, "r²SCAN+rVV10": 5.72, "optB88-vdW": 5.16, "RPBE": 6.56}, "in_rev-vdW-DF2": {"copies_by_their_bonds": {"Co to 3 Co": 2}, "bonds_to_the_slab_Å": {"Co–Co": "2.27 to 2.29"}, "to_the_nearest_other_copy_Å": "4.08", "mean_bader_charge_e": 0.04, "work_function_eV": 4.44, "moment_of_the_cell_μB": {"clean": 165.6, "with_it": 166.82}, "largest_move_of_a_slab_atom_Å": 0.08, "structure_Å": "Co -1.23 6.43 1.75; C -0.74 7.54 3.50; C -2.13 7.25 3.50; C -2.29 5.83 3.50; C -0.98 5.24 3.50; C -0.03 6.30 3.50; Co 2.47 1.44 1.71; C 1.26 1.47 3.44; C 2.13 2.61 3.43; C 3.48 2.13 3.43; C 3.45 0.71 3.43; C 2.08 0.30 3.44"}}, {"copies": 3, "per_nm²": 2.3, "each_further_copy_eV": {"rev-vdW-DF2": 5.17, "r²SCAN+rVV10": 5.93, "optB88-vdW": 5.06, "RPBE": 6.64, "range": "1.58 eV, 28% of their mean size (0.87 eV without RPBE)", "signs": "agree"}, "mean_of_all_copies_eV": {"rev-vdW-DF2": 5.22, "r²SCAN+rVV10": 5.79, "optB88-vdW": 5.13, "RPBE": 6.59}, "in_rev-vdW-DF2": {"copies_by_their_bonds": {"Co to 3 Co": 3}, "bonds_to_the_slab_Å": {"Co–Co": "2.27 to 2.29"}, "to_the_nearest_other_copy_Å": "4.31 to 4.34", "mean_bader_charge_e": 0.01, "work_function_eV": 4.32, "moment_of_the_cell_μB": {"clean": 165.6, "with_it": 167.04}, "largest_move_of_a_slab_atom_Å": 0.09, "structure_Å": "Co 1.21 7.89 1.72; C 0.01 8.10 3.46; C 1.04 9.10 3.45; C 2.30 8.42 3.46; C 2.05 7.01 3.46; C 0.63 6.82 3.46; Co 2.48 1.45 1.72; C 3.37 2.28 3.45; C 3.56 0.87 3.45; C 2.27 0.25 3.46; C 1.29 1.29 3.46; C 1.97 2.54 3.46; Co 8.68 3.55 1.72; C 8.95 2.36 3.45; C 7.64 2.92 3.45; C 7.77 4.35 3.47; C 9.17 4.66 3.46; C 9.89 3.43 3.45"}}, {"copies": 4, "per_nm²": 3.0, "each_further_copy_eV": {"rev-vdW-DF2": 5.39, "r²SCAN+rVV10": 5.79, "optB88-vdW": 5.38, "RPBE": 7.57, "range": "2.19 eV, 36% of their mean size (0.41 eV without RPBE)", "signs": "agree"}, "mean_of_all_copies_eV": {"rev-vdW-DF2": 5.26, "r²SCAN+rVV10": 5.79, "optB88-vdW": 5.19, "RPBE": 6.83}, "in_rev-vdW-DF2": {"copies_by_their_bonds": {"Co to 3 Co": 2, "C to 1 Co (×2); C to 3 Co; Co to 3 Co": 1, "Co to 4 Co": 1}, "bonds_to_the_slab_Å": {"Co–Co": "2.22 to 2.77", "C–Co": "2.12 to 2.34"}, "to_the_nearest_other_copy_Å": "2.39 to 3.92", "contacts_of_bonding_length_between_copies": {"Co–Co": 1}, "mean_bader_charge_e": -0.13, "work_function_eV": 4.15, "moment_of_the_cell_μB": {"clean": 165.6, "with_it": 169.4}, "largest_move_of_a_slab_atom_Å": 0.18, "structure_Å": "Co 6.92 4.17 1.80; C 3.90 4.76 2.24; C 5.17 4.62 2.95; C 5.53 3.23 2.97; C 4.53 2.49 2.22; C 3.50 3.43 1.81; Co 9.29 3.90 1.86; C 9.82 5.00 3.61; C 8.76 4.09 3.91; C 9.24 2.76 3.67; C 10.59 2.85 3.21; C 10.95 4.24 3.17; Co -5.00 9.99 1.73; C -5.72 8.78 3.34; C -6.19 10.12 3.51; C -5.05 10.98 3.64; C -3.88 10.17 3.55; C -4.29 8.81 3.37; Co 1.16 7.99 1.74; C 0.10 7.90 3.61; C 0.50 9.24 3.36; C 1.92 9.28 3.29; C 2.41 7.95 3.50; C 1.28 7.10 3.70"}}, {"copies": 5, "per_nm²": 3.8, "each_further_copy_eV": {"rev-vdW-DF2": 6.32, "r²SCAN+rVV10": 6.74, "optB88-vdW": 6.44, "RPBE": 8.96, "range": "2.64 eV, 37% of their mean size (0.42 eV without RPBE)", "signs": "agree"}, "mean_of_all_copies_eV": {"rev-vdW-DF2": 5.47, "r²SCAN+rVV10": 5.98, "optB88-vdW": 5.44, "RPBE": 7.26}, "in_rev-vdW-DF2": {"copies_by_their_bonds": {"Co to 3 Co": 3, "C to 1 Co (×2); C to 3 Co; Co to 4 Co": 2}, "bonds_to_the_slab_Å": {"Co–Co": "2.25 to 2.79", "C–Co": "2.14 to 2.18"}, "to_the_nearest_other_copy_Å": "2.00 to 3.50", "contacts_of_bonding_length_between_copies": {"C–Co": 4, "Co–Co": 1}, "mean_bader_charge_e": -0.2, "work_function_eV": 4.15, "moment_of_the_cell_μB": {"clean": 165.6, "with_it": 170.1}, "largest_move_of_a_slab_atom_Å": 0.12, "structure_Å": "Co 0.03 5.70 1.80; C 1.08 5.73 3.76; C 0.20 6.84 3.66; C -1.13 6.34 3.52; C -1.06 4.91 3.53; C 0.30 4.54 3.71; Co 7.30 5.66 1.77; C 5.93 6.63 3.14; C 7.28 6.85 3.56; C 7.86 5.58 3.86; C 6.87 4.58 3.60; C 5.68 5.23 3.16; Co 3.72 10.62 1.84; C 4.83 10.09 3.65; C 4.59 11.49 3.64; C 3.18 11.69 3.69; C 2.56 10.41 3.74; C 3.58 9.42 3.70; Co 4.36 1.80 1.91; C 4.53 -0.53 3.36; C 5.26 0.75 3.34; C 6.20 0.72 2.25; C 6.20 -0.66 1.65; C 5.01 -1.34 2.27; Co 3.14 -0.33 1.92; C 1.30 0.78 2.26; C 2.25 0.77 3.34; C 2.98 2.05 3.33; C 2.47 2.85 2.24; C 1.28 2.15 1.64"}}, {"copies": 6, "per_nm²": 4.5, "each_further_copy_eV": {"rev-vdW-DF2": 7.23, "r²SCAN+rVV10": 8.22, "optB88-vdW": 7.34, "RPBE": 10.09, "range": "2.86 eV, 35% of their mean size (0.99 eV without RPBE)", "signs": "agree"}, "mean_of_all_copies_eV": {"rev-vdW-DF2": 5.76, "r²SCAN+rVV10": 6.35, "optB88-vdW": 5.76, "RPBE": 7.73}, "in_rev-vdW-DF2": {"copies_by_their_bonds": {"Co to 3 Co": 2, "C to 1 Co; C to 2 Co; Co to 3 Co; H to 1 Co": 2, "C to 1 Co; C to 3 Co; Co to 3 Co; H to 1 Co": 1, "C to 1 Co; Co to 3 Co; H to 1 Co": 1}, "bonds_to_the_slab_Å": {"Co–Co": "2.24 to 2.60", "C–Co": "1.99 to 2.33", "H–Co": "1.72 to 1.80"}, "to_the_nearest_other_copy_Å": "1.97 to 3.15", "contacts_of_bonding_length_between_copies": {"C–Co": 6, "Co–Co": 4}, "mean_bader_charge_e": -0.23, "work_function_eV": 4.03, "moment_of_the_cell_μB": {"clean": 165.6, "with_it": 170.18}, "largest_move_of_a_slab_atom_Å": 0.22, "structure_Å": "Co 2.61 -0.16 1.97; C 1.80 3.00 2.44; C 2.21 2.18 3.56; C 1.63 0.86 3.40; C 0.76 0.88 2.23; C 0.81 2.25 1.64; Co 3.58 7.55 1.82; C 2.18 6.93 3.44; C 3.30 6.05 3.39; C 4.48 6.79 3.67; C 4.09 8.14 3.89; C 2.67 8.22 3.75; Co 3.62 2.06 2.17; C 6.32 1.38 2.53; C 5.31 1.65 3.54; C 4.84 3.00 3.40; C 5.47 3.57 2.24; C 6.45 2.62 1.71; Co 9.73 1.69 1.95; C 10.57 1.11 4.03; C 11.09 2.42 3.82; C 10.00 3.31 3.67; C 8.80 2.56 3.83; C 9.15 1.20 4.04; Co -3.36 8.20 1.96; C -5.01 7.13 2.40; C -5.16 8.27 3.29; C -4.83 7.84 4.60; C -4.42 6.49 4.54; C -4.53 6.05 3.22; Co -1.28 10.82 2.01; C -0.11 9.07 2.20; C -0.90 9.39 3.37; C -1.86 8.31 3.57; C -1.63 7.30 2.60; C -0.56 7.76 1.70"}}, {"copies": 7, "per_nm²": 5.3, "each_further_copy_eV": {"rev-vdW-DF2": 7.4, "r²SCAN+rVV10": 8.26, "optB88-vdW": 7.28, "RPBE": 9.11, "range": "1.83 eV, 23% of their mean size (0.98 eV without RPBE)", "signs": "agree"}, "mean_of_all_copies_eV": {"rev-vdW-DF2": 6.0, "r²SCAN+rVV10": 6.63, "optB88-vdW": 5.97, "RPBE": 7.93}, "in_rev-vdW-DF2": {"copies_by_their_bonds": {"Co to 3 Co": 3, "C to 1 Co (×2); C to 3 Co; Co to 3 Co; H to 1 Co": 3, "Co to 2 Co": 1}, "bonds_to_the_slab_Å": {"Co–Co": "2.24 to 2.58", "C–Co": "1.95 to 2.35", "H–Co": "1.73 to 1.74"}, "to_the_nearest_other_copy_Å": "1.96 to 3.06", "contacts_of_bonding_length_between_copies": {"C–Co": 6, "Co–Co": 5}, "mean_bader_charge_e": -0.2, "work_function_eV": 4.44, "moment_of_the_cell_μB": {"clean": 165.6, "with_it": 170.94}, "largest_move_of_a_slab_atom_Å": 0.2, "structure_Å": "Co 2.46 6.17 1.97; C 1.76 5.53 4.07; C 3.18 5.54 4.06; C 3.61 6.86 3.81; C 2.46 7.68 3.63; C 1.31 6.86 3.82; Co 6.45 10.52 1.91; C 5.91 10.16 5.69; C 6.28 9.43 4.58; C 5.32 9.69 3.52; C 4.33 10.56 4.11; C 4.70 10.86 5.40; Co -2.55 4.22 2.08; C -2.03 7.27 2.42; C -2.32 6.39 3.53; C -1.51 5.20 3.43; C -0.75 5.29 2.20; C -0.95 6.65 1.62; Co 7.50 4.22 2.09; C 7.48 2.17 2.31; C 7.94 2.87 3.49; C 9.39 2.88 3.49; C 9.85 2.18 2.31; C 8.67 1.60 1.62; Co -1.54 10.52 1.92; C 0.14 10.90 5.44; C -1.07 10.19 5.71; C -1.41 9.45 4.59; C -0.43 9.71 3.55; C 0.54 10.59 4.15; Co 2.45 0.84 1.99; C 3.13 2.61 2.93; C 3.59 1.49 3.68; C 2.44 0.78 4.14; C 1.27 1.46 3.67; C 1.71 2.59 2.92; Co 8.67 6.23 2.09; C 5.70 5.28 2.20; C 6.46 5.20 3.43; C 7.26 6.40 3.53; C 6.97 7.27 2.42; C 5.89 6.65 1.61"}}], "denser_layers": "With 8 copies PET-MAD's relaxations left no such layer: a copy broke up (28 starts); a copy rose out of contact with the slab (2 starts); two copies came within bonding distance (2 starts). DFT didn't try that count. So the last row is where the search ended, and a real layer may saturate before or after it.", "lower_structures": ["In rev-vdW-DF2, with 5 in the cell, a start in which a copy broke up ended 0.59 eV a cell lower, so that layer is at best metastable."], "whether_the_methods_agree_on_further_copies": {"margin_eV": 0.05, "on_each_member's_sign": {"agree": 7, "disagree": 0}, "on_each_pair's_order": {"agree": 15, "disagree": 5, "too_close_to_tell": 1}}, "doubts": ["Some of these results are doubtful; see the notes after them."], "notes_on_the_results": {"doubts": ["The layer of 1 changes the cell's moment by -0.3 μB in rev-vdW-DF2, but by +2.1 in r²SCAN+rVV10, so their magnetic states may differ.", "The layer of 2 changes the cell's moment by +1.2 μB in rev-vdW-DF2, but by +4.4 in r²SCAN+rVV10, so their magnetic states may differ.", "The layer of 3 changes the cell's moment by +1.4 μB in rev-vdW-DF2, but by +6.3 in r²SCAN+rVV10, so their magnetic states may differ.", "The layer of 4 changes the cell's moment by +3.8 μB in rev-vdW-DF2, but by +8.4 in r²SCAN+rVV10, so their magnetic states may differ.", "The layer of 5 changes the cell's moment by +4.5 μB in rev-vdW-DF2, but by +10.0 in r²SCAN+rVV10, so their magnetic states may differ.", "The layer of 6 changes the cell's moment by +4.6 μB in rev-vdW-DF2, but by +11.8 in r²SCAN+rVV10, so their magnetic states may differ.", "The layer of 7 changes the cell's moment by +5.3 μB in rev-vdW-DF2, but by +12.4 in r²SCAN+rVV10, so their magnetic states may differ."]}, "run_times": ["a search for a fragment's layers with the learned potential PET-MAD (199 atoms): 6,809 s on 16 vCPUs (AMD EPYC).", "anneals by molecular dynamics, and relaxations with a learned potential, and not DFT, 7 runs (111 to 177 atoms): 94 to 131 s each on one shared H100.", "relaxations with a learned potential, and not DFT, 7 runs (111 to 177 atoms): 2 to 5 s each on one shared H100.", "rev-vdW-DF2 relaxation of a slab in our DFT code, 30 runs (100 to 177 atoms): 225 to 4,464 s each on 16 vCPUs (AMD EPYC, Intel Xeon).", "rev-vdW-DF2 single point on a slab in our DFT code, with a search for lower electronic states, 9 runs (100 to 177 atoms): 349 to 685 s each on 16 vCPUs (AMD EPYC, Intel Xeon).", "r²SCAN+rVV10 single point on a slab in our DFT code, with a search for lower electronic states, 8 runs (100 to 177 atoms): 630 to 1,876 s each on 16 vCPUs (AMD EPYC, Intel Xeon).", "optB88-vdW single point on a slab in our DFT code, with a search for lower electronic states, 8 runs (100 to 177 atoms): 289 to 1,411 s each on 16 vCPUs (AMD EPYC, Intel Xeon).", "RPBE single point on a slab in our DFT code, with a search for lower electronic states, 8 runs (100 to 177 atoms): 297 to 544 s each on 16 vCPUs (AMD EPYC, Intel Xeon)."]}